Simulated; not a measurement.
{"formula": "Zr3CuZn2", "space_group": "P4/mmm", "property": "orbital make-up of the electronic states", "method": {"name": "r²SCAN, with Löwdin's projections of the states", "program": "our DFT code", "known_error": "In our tests on 61 crystals, our DFT code and VASP agreed within 0.05 eV on a centre and 1 point on a share nine times in ten, but another choice of orbitals often changes a share by 10 to 60% of itself, and typically moves a centre by 0.1 eV, or by 0.3 for an early metal's d and 0.7 for a metal's p."}, "notes": ["Our DFT code projects the states on free atoms' orbitals, made orthogonal by Löwdin's method, and our own script averages over energy, so counts and shares are approximate.", "A shell's centre is the mean energy of the middle 80% of its filled states, over all its element's atoms, and its marks are the means around their 10% and 90% points. Its count includes its share of the bonds, so a formally empty shell has one too.", "In our tests against measurement (in arXiv:1505.05245 and arXiv:2007.11150), r²SCAN put the d states of Zn and Cd 1.6 to 3.2 eV too high.", "Energies are from the Fermi level, and states are counted down to −12 eV, or −17 for Zr 4d and Zn 3d. A shell may have gaps between its marks, so its centre is a mean and needn't be a level. Weight in a distant band can pull a mark far out, and the centre too.", "Densities of states are of both spins, and are converged to about 5%, except beside narrow peaks and in dips. Those at the Fermi level are averaged over about 0.1 eV, so beside a steep edge they take in its tail.", "The rest of the states lies in shells that aren't named, such as most elements' outer s, or in no orbital, as between the atoms. Most metals' empty p shells aren't projected on, so their neighbours' counts and shares take in part of that weight."], "structure": {"cell": {"a": 3.278, "c": 10.045}, "sites": [["Zr", "1a", 0, 0, 0], ["Zr", "2g", 0, 0, 0.3381], ["Cu", "1d", 0.5, 0.5, 0.5], ["Zn", "2h", 0.5, 0.5, 0.1701]], "relaxed_in": "r²SCAN", "starting_structure": "a calculated one from the Alexandria database"}, "values": {"filled_shells": {"Zr 4d": {"electrons_per_atom": 3.4, "centre_eV": -1.7, "lower_mark_eV": -4.6, "upper_mark_eV": -0.2}, "Cu 3d": {"electrons_per_atom": 9.6, "centre_eV": -3.21, "lower_mark_eV": -3.7, "upper_mark_eV": -2.3}, "Zn 3d": {"electrons_per_atom": 9.9, "centre_eV": -7.24, "lower_mark_eV": -7.4, "upper_mark_eV": -7.1}}, "states_at_the_fermi_level_per_eV_per_atom": 0.9, "mean_states_per_eV_per_atom_in_ranges_from_the_fermi_level": {"−1.5 to 0 eV": 0.84, "−0.3 to 0 eV": 1.04, "0 to 0.3 eV": 0.56, "0 to 1.5 eV": 0.65}, "shares_at_the_fermi_level_percent": {"Zr 4d": 73, "Cu 3d": 6, "the rest": 20}, "states_at_the_fermi_level_per_eV_per_atom_of_its_element": {"Zr 4d": 1.32, "Cu 3d": 0.32, "Zn 3d": 0.01}}, "ground_state": {"method": "r²SCAN", "program": "our DFT code", "energy_above_hull_meV_per_atom": 33, "magnetic_order": "none"}, "notes_on_the_results": {"notes": ["Within 1.5 eV of the Fermi level the density of states, per eV and atom and averaged over about 0.1 eV, is highest (1.28) at −0.30 eV. It stays above half of that from −1.53 to +0.13 eV, which reaches beyond those 1.5 eV. Within 1.5 eV of the Fermi level it is lowest (0.20) at +0.30 eV."]}, "run_times": {"this_property": ["Our DFT code, r²SCAN single point with density of states (6 atoms, 484 k-points, 2,800-point k-mesh for the density of states): 31 s on 4 vCPUs (AMD EPYC)."]}}